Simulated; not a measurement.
{"formula": "CaY4Si3O13", "space_group": "P6_3", "property": "large polarons", "method": {"name": "r²SCAN, by Fröhlich's model and Feynman's solution of it, from the band masses, the Born charges and the vibrations at Γ", "program": "dft", "known_error": "In our tests on six simple semiconductors and halides, the electrons' coupling lay within 20% of the value that follows from measurements in five (listed by Devreese, arXiv:cond-mat/0004497) and was half of it in CuCl (whose measured phonon we took from memory), and holes, edges of d or f bands and compounds of Pb, Bi or Po weren't tested."}, "notes": ["Masses are in electron masses, at the polar phonons' energy from each band edge, and α is the Fröhlich coupling. The model leaves out short-range forces, which can trap a carrier whatever its α.", "The remaining notes are on the crystal's structure and ground state.", "The gap in r²SCAN is typically 20 to 30% too narrow, by our tests."], "structure": {"cell": {"a": 9.346, "c": 6.79}, "sites": [["Ca", "2b", "1/3", "2/3", 0.0006], ["Y", "2b", "1/3", "2/3", 0.4972], ["Y", "6c", 0.0031, 0.7661, 0.2471], ["Si", "6c", 0.0273, 0.6288, 0.7493], ["O", "2a", 0, 0, 0.2445], ["O", "6c", 0.0893, 0.751, 0.558], ["O", "6c", 0.0914, 0.7547, 0.9364], ["O", "6c", 0.1255, 0.5261, 0.7402], ["O", "6c", 0.1705, 0.4865, 0.2561]], "relaxed_in": "r²SCAN", "starting_structure": "a guess, made by putting other elements into another crystal's structure, and relaxing or resizing it with learned potentials"}, "values": {"electron_frohlich_coupling": null, "electron_polaron_binding_meV": null, "electron_polaron_mass_m_e": null, "hole_frohlich_coupling": 10.1, "hole_polaron_binding_meV": null, "hole_polaron_mass_m_e": null, "mean_longitudinal_polar_phonon_meV": 53}, "ground_state": {"method": "r²SCAN", "program": "dft", "energy_above_hull_meV_per_atom": 0, "magnetic_order": "none"}, "notes_on_the_results": {"notes": ["ε∞ is 3.39 and ε₀ is 16.2, and 1/ε∞ − 1/ε₀, as a mean over directions, is 0.232. The longitudinal polar modes that screen most lie between 27 and 127 meV. One mean stands for them only roughly.", "Electrons, at M: the conductivity mass is 2.7, and α uses ⟨√m⟩² = 2.8. Summed over the polar modes, α is 6.76, and with a mean phonon of 53 meV the length √(ħ/2mω) is 5.1 Å. The polaron is bound by 409 meV, and its mass is 49. With the band's anisotropy, the coupling adds to the polaron's mass, to first order, as α = 8.63 would in a round band. By direction and band, the masses run from about 1.4 to 16 or more, so one mass stands for them only roughly. The polaron's binding and mass are unsure, since so strongly coupled a carrier may well trap itself and hop, which a large polaron's model doesn't describe. The conductivity mass and the polaron's mass are unsure, since they depend on how the band is interpolated and averaged between the calculated directions. None of these numbers for the electrons counts as a value, since in some directions their band turns back short of the energy at which its mass is fitted, so that the fitted masses jump from one direction to the next, and since in r²SCAN another valley at Γ, or a flat stretch of the band, lies within 0.05 eV of their edge, and the model leaves that out.", "Holes, at Γ: the conductivity mass is 3.2, and α uses ⟨√m⟩² = 6.0. Summed over the polar modes, α is 10.14, and with a mean phonon of 52 meV the length √(ħ/2mω) is 3.5 Å. The polaron is bound by 717 meV, and its mass is 1100. With the band's anisotropy, the coupling adds to the polaron's mass, to first order, as α = 17.50 would in a round band. By direction and band, the masses run from about 1.0 to 35 or more, so one mass stands for them only roughly. The polaron's binding and mass count as no value, since so strongly coupled a carrier may well trap itself and hop, which a large polaron's model doesn't describe. Many carriers would lie further from the edge than the band was followed, so the conductivity mass and the polaron's mass are rough.", "Each band within 0.12 eV of an edge is calculated out to 0.4 Å⁻¹ from it, and interpolated smoothly between the calculated directions. The conductivity mass is from the carriers' mean squared speed in those bands, by Boltzmann's weights. Their kT is set to two fifths of the phonons' energy, so that a parabolic band's current would be carried at that energy.", "For the coupling and the range of masses, a band is taken as a parabola in each direction, which understates α and the polaron's mass where it flattens further out. Where it doesn't reach the phonons' energy, the parabola is fitted where it comes nearest to that, and is rough. In the coupling, a split-off band counts by its Boltzmann factor at 300 K, or is left out if it's over 0.04 eV away and flat in some direction. A polaron's mass is the conductivity mass times the factor that Feynman's whole solution gives for the ellipsoid that best fits its band."]}, "run_times": {"this_property": ["r²SCAN DFPT Γ-point phonons, permittivity and Born charges with their ground state (42 atoms, 36 k-points, further k-points of its own for the field's response): 7.5 min on 16 vCPUs (Intel Xeon).", "r²SCAN single point with band energies, 4 runs (42 atoms, 36 k-points): from 14 s (bands at 3 k-points) to 92 s (bands at 91 k-points) on 16 vCPUs (Intel Xeon), summing to 3.1 min.", "Together these used 2.8 vCPU-hours."]}}